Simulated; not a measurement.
{"fragment": "Mo(CO)6", "formula": "MoC6O6", "covered_by": "I*, 8 in the cell, or 4.8 a nm²", "face": "tetragonal MoSi₂(112)", "about": "Part of a network of reactions for the thermal atomic layer deposition of MoSi2 on itself. The slab was cut from the crystal at rev-vdW-DF2's lattice (a = 3.215, c = 7.867 Å), and is 8.3 Å thick, with its lowest 57% of atoms held and Si outermost. In rev-vdW-DF2 it had the lowest surface energy of 19 endings of 9 low-index faces that aren't polar, each in its smallest cell, at chemical potentials midway between those of the film's equilibria with its two neighbouring solids. In rev-vdW-DF2's tests of this slab with Cl, CO and an adatom, a finer k-mesh than the energies' moved an energy of adsorption by up to 0.02 eV (1.8%), a wider cell (where the site was the same) by 0.03 eV (2.3%), and more held layers by 0.09 eV (7.4%), where the percentages are of those energies' mean size. Its outer atoms shift off their symmetric places, in patterns that lie within 0.02 eV a cell of one another. The film is taken to be this form of the crystal, though it may grow in another, or be amorphous.", "method": "Plane-wave PAW DFT in our DFT code. rev-vdW-DF2 made the structures and vibrations, from starts that learned potentials proposed, and r²SCAN+rVV10, optB88-vdW and RPBE are single points on those structures. optB88-vdW is close kin to rev-vdW-DF2, so their agreement shows little. RPBE has no dispersion, so it binds large fragments too weakly, to the slab and to each other. A star marks what is adsorbed. Energies are electronic, with no zero-point energy unless they say so. PET-MAD ran with D3 dispersion. The slab is Mo32Si80, with its lowest 64 atoms held, in a cell of 1.65 nm² by 30 Å, with a dipole correction. Its k-mesh is 2×2 shifted for structures and 2×2 shifted for energies, which are extrapolated from a Gaussian smearing of 0.2 eV. Each energy had a search for lower electronic states. rev-vdW-DF2's also tested for a magnet, and the other methods have spin only where it found one. In a bond or a structure the slab's atoms are marked (s) and the layer's (l), and z is from the slab's highest atom under the layer alone. Atoms count as bonded within 1.22 times the sum of their covalent radii plus 0.1 Å, and hollows of different stacking aren't told apart. Wavenumbers are with the slab held still, so by the reduced mass the stretch of a bond to one of its atoms is too low, by up to about half where that atom is much the lighter. The layer is held still too, so the stretch of a heavy atom's bond to one of its light atoms can be several times too low. The layer's copies are spectators, and whatever the equation names is added to them. Every structure has that same count, which stay whole on the slab but are arranged anew, and its energy is taken against the layer alone, as its own search arranged it, which needn't be the lowest way. What is added can squeeze the spectators into the rest of a small cell, which can cost more than on a wide face at this coverage. Only a metal atom that is added, bare or in a complex, may bond to spectators, and not if one of its ligands is their like. Any other bond to one counts as another species, and so as another step. Whether such a layer would form, or last at a process's temperature, isn't tested here.", "the_layer_alone_in_rev-vdW-DF2": {"copies_by_their_bonds": {"I to 1 Si": 8}}, "known_errors": ["Against 9 binding energies of H, O and small molecules on Ru, Rh and Ir, derived from measurements, the mean absolute error was 0.33 eV (29% of the mean size) in rev-vdW-DF2, 0.49 (43%) in r²SCAN+rVV10, 0.33 (29%) in optB88-vdW and 0.29 (25%) in RPBE. In rev-vdW-DF2, all of them were too strong. RPBE's error is mostly that of NH₃ and two alkanes, which it binds too weakly or not at all. In rev-vdW-DF2, 7 differences between them of over 0.2 eV (0.61 on average) were 25% off, and 100% had the right sign. So rev-vdW-DF2 missed our pass mark (0.2 eV and 25%, with differences under 50% off and 85% right in sign). Trends between faces are barely tested. No measured case had a halogen, a precursor or a large ligand, or was on Mo or a compound.", "In all 26 whole reactions that were checked against tabulated enthalpies (of metal halides, carbonyls and RuO₄), all four methods put the way from the gaseous precursor to the film too far uphill, by a mean 1.6 to 1.9 eV a molecule (47% to 57% of the mean size). Their spread doesn't show this error, and how it's shared among the steps is unknown.", "That check is of clean faces. Among spectators only two values were checked, water's binding among O on Ru and CO's barrier to burning among O on Rh (with 0.44 of a layer, against the measured 0.5), and the mean absolute error was 0.18 eV (20% of the mean size) in rev-vdW-DF2, 0.33 (37%) in r²SCAN+rVV10, 0.18 (21%) in optB88-vdW and 0.27 (30%) in RPBE. These are too few for a pass.", "A lower arrangement may exist. A fragment that is no step's reactant has seldom had such a start.", "Of 161 random states and tops on covered faces, a search twice as long from another seed found one lower by over 0.1 eV for 29 (18%), by 1.12 eV at most, and only a higher one for 25. It found one for 1 of the 2 that had none.", "In 14 random cases with no spin in the narrower cells, VASP's r²SCAN+rVV10 gave the saddles' heights over their two ends within 0.008 eV of this program's on average (1.0% of their mean size), and 0.04 eV at worst."], "search": "The learned potential PET-MAD relaxed 56 starts, and then 48 changes to the lowest. The starts brought the free molecule down onto the layer or into a hole in it, or took its poses from the clean face, so a lower form may lie behind a barrier. One more had DFT's state on the clean face, held while the spectators settled. Some were set aside, as it broke up (2 starts). Another learned potential relaxed the lowest again. DFT relaxed 6 of the proposed structures.", "reaction": "Mo(CO)6(g) → Mo(CO)6*", "its_energy_eV": {"covered": {"rev-vdW-DF2": -0.37, "r²SCAN+rVV10": -0.58, "optB88-vdW": -0.51, "RPBE": 0.67, "range": "1.25 eV, 235% of their mean size (0.21 eV without RPBE)", "signs": "differ, but only by RPBE's"}, "clean": {"rev-vdW-DF2": -0.54, "r²SCAN+rVV10": -0.63, "optB88-vdW": -0.64, "RPBE": 1.01}}, "rise_from_the_clean_face_eV": {"rev-vdW-DF2": 0.17, "r²SCAN+rVV10": 0.05, "optB88-vdW": 0.13, "RPBE": -0.33, "range": "0.50 eV, 294% of their mean size (0.12 eV without RPBE)", "signs": "differ, but only by RPBE's"}, "in_rev-vdW-DF2": {"bonded": "it lies clear of the slab", "bonded_on_the_clean_face": "Mo to 1 Si; C to 2 Si; O to 1 Si", "bonds_to_the_slab_Å": "none, and the nearest contact is 3.07 Å", "own_bonds_Å": {"Mo1–C2": 2.06, "C2–O3": 1.15, "Mo1–C4": 2.06, "C4–O5": 1.15, "Mo1–C6": 2.05, "C6–O7": 1.15, "Mo1–C8": 2.06, "C8–O9": 1.15, "Mo1–C10": 2.06, "C10–O11": 1.15, "Mo1–C12": 2.06, "C12–O13": 1.15}, "bader_charge_e": -0.08, "bader_charges_e": {"Mo1": 1.41, "C2": 0.87, "O3": -1.11, "C4": 0.86, "O5": -1.11, "C6": 0.86, "O7": -1.15, "C8": 0.86, "O9": -1.11, "C10": 0.87, "O11": -1.1, "C12": 0.87, "O13": -1.1}, "work_function_eV": {"the_layer_alone": 5.38, "with_it": 5.24}, "wavenumbers_cm-1": "11 17 19 26 38 41 59 60 66 75 77 78 82 95 120 330 332 333 382 383 386 397 403 417 464 465 466 507 507 509 596 597 598 1969 1975 1978 2004 2006 2098", "to_the_nearest_spectators_Å": ["O7–I(l) 3.54", "C6–I(l) 3.74", "O7–I(l) 3.82"], "structure_Å": "Mo1 0.00 0.00 5.49; C2 1.13 1.67 5.88; O3 1.77 2.60 6.12; C4 -1.13 -1.68 5.12; O5 -1.77 -2.62 4.92; C6 0.46 0.16 3.50; O7 0.72 0.26 2.38; C8 -1.65 1.20 5.19; O9 -2.56 1.87 5.02; C10 1.67 -1.17 5.78; O11 2.61 -1.81 5.94; C12 -0.47 -0.15 7.49; O13 -0.73 -0.23 8.61; I(l) 1.24 3.76 2.50; I(l) 1.44 -3.30 2.48; I(l) 4.54 0.26 2.52"}, "notes": ["Mo(CO)6* is bound differently on the clean face (Mo to 1 Si; C to 2 Si; O to 1 Si), so the two faces' values are of unlike states."], "doubts": ["Some of these results are doubtful; see the notes after them."], "notes_on_the_results": {"doubts": ["In rev-vdW-DF2 1 of 4 starts of Mo(CO)6* on the clean face didn't stay as they were. The lowest of those became Mo(CO)5* + CO*, 0.20 eV below the given state, which may be short-lived."]}, "run_times": ["a search for a fragment's layers with the learned potential PET-MAD (132 atoms): 2,333 s on 16 vCPUs (AMD EPYC).", "anneals by molecular dynamics, and relaxations with a learned potential, and not DFT (120 atoms): 35 s on one shared H100.", "relaxations with a learned potential, and not DFT, 2 runs (120 to 133 atoms): 1 to 3 s each on one shared H100.", "rev-vdW-DF2 relaxation of a slab in our DFT code, 10 runs (120 to 133 atoms): 101 to 1,384 s each on 16 vCPUs (AMD EPYC, Intel Xeon).", "rev-vdW-DF2 single point on a slab in our DFT code, with a search for lower electronic states, 7 runs (120 to 133 atoms): 49 to 719 s each on 16 vCPUs (AMD EPYC, Intel Xeon).", "a search for a fragment's poses with the learned potential PET-MAD (125 atoms): 2,367 s on 16 vCPUs (AMD EPYC).", "a search for a fragment's poses among spectators with the learned potential PET-MAD (133 atoms): 1,371 s on 16 vCPUs (Intel Xeon).", "a search for spectators' places around a held fragment with the learned potential PET-MAD (133 atoms): 155 s on 16 vCPUs (AMD EPYC).", "r²SCAN+rVV10 single point on a slab in our DFT code, with a search for lower electronic states, 4 runs (120 to 133 atoms): 148 to 554 s each on 16 vCPUs (AMD EPYC, Intel Xeon).", "optB88-vdW single point on a slab in our DFT code, with a search for lower electronic states, 4 runs (120 to 133 atoms): 50 to 141 s each on 16 vCPUs (AMD EPYC, Intel Xeon).", "RPBE single point on a slab in our DFT code, with a search for lower electronic states, 4 runs (120 to 133 atoms): 38 to 90 s each on 16 vCPUs (AMD EPYC, Intel Xeon).", "rev-vdW-DF2 force constants of an adsorbate by finite differences in our DFT code, 3 runs (133 atoms): 629 to 960 s each on 16 vCPUs (AMD EPYC, Intel Xeon).", "rev-vdW-DF2 relaxation with a molecule's height held in our DFT code, with the learned potential PET-MAD choosing the steps, 2 runs (133 atoms): 356 to 635 s each on 16 vCPUs (AMD EPYC, Intel Xeon)."]}